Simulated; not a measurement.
{"formula": "YMn2O5", "space_group": "Pbam", "property": "surface energy and band edges", "of": {"face": "(1 1 0)", "terminations": ["half a plane of O, with Mn at 0.70 Å beneath it as cut", "half a plane of O, with Mn at 0.27 Å, 2 O at 0.51 Å and Y at 0.66 Å beneath it as cut"]}, "method": {"name": "r²SCAN+U (U = 1.7 eV on Mn) on a slab, with HSE06 for the band edges that are marked so", "program": "dft"}, "notes": ["The cut leaves half of one plane on each side, and a face that ends in a whole plane can have very different values.", "The cut breaks 12.6 Y–O (2.32 to 2.47 Å) and 7.9 Mn–O (1.91 to 2.02 Å) bonds per nm², for the two new faces together.", "The slab's two sides differ, so its energy and stress are their means, and any pair of numbers is in the order of the terminations.", "In the slab's middle, the orbitals that have a U started from the crystal's own filling. Near its faces they went on from a thinner slab's, which had started from that too. The free atoms were slightly shaken. The outer ions' other fillings weren't searched, and one may lie lower.", "The slab is bare and stoichiometric. A learned potential (PET-OMat) chose its cut and starting positions, from which r²SCAN+U relaxed it, with its middle held.", "The remaining notes are on the crystal's structure and ground state.", "In our tests on oxides, the gap in r²SCAN with a U missed measured ones by 0.5 eV on average, and was about as often too wide as too narrow.", "r²SCAN+U can choose the wrong magnetic order, or give one to a crystal that really has none."], "caution": "Some of these results are doubtful; see the notes after them.", "values": {"mean_surface_energy_J_per_m2": null, "ionisation_energy_eV": null, "electron_affinity_eV": null}, "structure": {"cell": {"a": 7.266, "b": 8.49, "c": 5.686}, "sites": [["Y", "4g", 0.1379, 0.3288, 0], ["Mn", "4e", 0, 0, 0.2548], ["Mn", "4h", 0.0873, 0.6507, 0.5], ["O", "4f", 0, 0.5, 0.2713], ["O", "4g", 0.1624, 0.056, 0], ["O", "4h", 0.1512, 0.0675, 0.5], ["O", "8i", 0.1053, 0.794, 0.2428]], "relaxed_in": "r²SCAN+U (U = 1.7 eV on Mn)", "starting_structure": "a calculated one from the Materials Project", "slab": {"atoms": 192, "thickness_A": 16.6, "surface_cell": {"a": 5.69, "b": 22.35, "gamma": 90.0}}}, "ground_state": {"method": "r²SCAN+U", "program": "dft", "energy_above_hull_meV_per_atom": 0, "magnetic_order": "antiferromagnetic"}, "notes_on_the_results": {"notes": ["The slab, or the cell that it's set against, may not have kept the crystal's state of spins and orbitals, since the slab has under a quarter of that cell's gap. So its figures are unreliable, and none is given as a value."], "on_the_method": {"known_error": "None applies, since it gives no value."}}, "run_times": {"this_property": ["The learned potential PET-OMat, first guess at the structure, which DFT may not use (64 atoms): 12 s on 4 vCPUs (AMD EPYC).", "The learned potential PET-OMat, screening and relaxations of candidate slabs, 5 runs: from 38 s (at most 96 atoms) to 12 min (at most 200 atoms, 8 faces) on 16 vCPUs, summing to 19 min.", "r²SCAN+U relaxation in a fixed cell, 13 runs (spin-polarised): from 77 s (64 atoms, 9 k-points, cell with vacuum, 6 steps) to 18 min (128 atoms, 16 k-points, cell with vacuum, 7 steps) on 16 vCPUs, summing to 1.7 h.", "r²SCAN+U single point, 24 runs (spin-polarised): from 22 s (64 atoms, 20 k-points) to 16 min (192 atoms, 10 k-points, cell with vacuum) on 16 vCPUs, summing to 2.2 h.", "r²SCAN+U single point, 5 runs (spin-polarised, cell with vacuum): from 24 min (128 atoms, 80 k-points) to 36 min (192 atoms, 30 k-points) on 32 vCPUs (Intel Xeon), summing to 2.5 h.", "r²SCAN+U single point with band energies, 5 runs (spin-polarised): from 34 s (64 atoms, 12 k-points, bands at 1 k-point) to 50 min (192 atoms, 10 k-points, bands at 14 k-points, cell with vacuum) on 16 vCPUs, summing to 1.9 h.", "HSE06 single point with band energies (64 atoms, 8 k-points, bands at 3 k-points, spin-polarised): 2.4 min on 32 vCPUs (AMD EPYC).", "HSE06 single point, 3 runs (128 atoms, 3 k-points, spin-polarised, cell with vacuum): 2.0 to 3.8 h each on 32 vCPUs, summing to 7.9 h.", "HSE06 single point, unfinished (64 atoms, 9 k-points, spin-polarised, cell with vacuum): 20 h on 16 vCPUs (AMD EPYC).", "Together these used 752 vCPU-hours.", "These runs were for 7 cuts of its faces together."]}}